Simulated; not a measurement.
{"formula": "Cs2NaCrCl6", "space_group": "Fm-3m", "property": "orbital make-up of the electronic states", "method": {"name": "r²SCAN+U+rVV10 (U = 1 eV on Cr), with Löwdin's projections of the states", "program": "our DFT code", "known_error": "In our tests on eleven compounds of Cr to Ni, VASP's U, which acts on other orbitals than our DFT code's, gave the d states 1 to 9 points more of the valence edge, in one made the lowest empty state another band's, and moved the d states' centre up by up to 0.4 eV and the anion's p down by up to 0.6 in the five where those were compared, while another choice of orbitals often changes a share by 10 to 60% of itself."}, "notes": ["Our DFT code projects the states on free atoms' orbitals, made orthogonal by Löwdin's method, and our own script averages over energy, so counts and shares are approximate.", "A shell's centre is the mean energy of the middle 80% of its filled states, over all its element's atoms, and its marks are the means around their 10% and 90% points. Its count includes its share of the bonds, so a formally empty shell has one too.", "Energies are from the valence-band top, and states are counted down to −17 eV. A shell may have gaps between its marks, so its centre is a mean and needn't be a level. Weight in a distant band can pull a mark far out, and the centre too.", "The U lowers the filled states of the shell that it acts on and raises the empty ones, so these figures depend on its size.", "The shares of the highest filled and the lowest empty state are means over any states that are degenerate with them. Those within 0.3 eV can differ, since a flatter band nearby can outweigh that state.", "The rest of the states lies in shells that aren't named, such as most elements' outer s, or in no orbital, as between the atoms. Most metals' empty p shells aren't projected on, so their neighbours' counts and shares take in part of that weight.", "The empty d shell of Cs isn't projected on, so the other atoms' shares take in part of that weight.", "These states are calculated without spin–orbit coupling, which would split Cs 5p.", "The remaining notes are on the crystal's structure and ground state.", "In our tests on five chlorides and bromides, the gap in r²SCAN with a U was up to 1.5 eV too narrow.", "r²SCAN+U+rVV10 can choose the wrong magnetic order, or give one to a crystal that really has none."], "structure": {"cell": {"a": 10.213}, "sites": [["Cs", "8c", 0.25, 0.25, 0.25], ["Na", "4a", 0, 0, 0], ["Cr", "4b", 0.5, 0.5, 0.5], ["Cl", "24e", 0.2683, 0, 0]], "relaxed_in": "r²SCAN+U+rVV10 (U = 1 eV on Cr)", "starting_structure": "a calculated one from the Materials Project"}, "values": {"filled_shells": {"Cs 5p": {"electrons_per_atom": 6.0, "centre_eV": -5.73, "lower_mark_eV": -5.9, "upper_mark_eV": -5.2}, "Cr 3d": {"electrons_per_atom": 4.4, "centre_eV": -1.85, "lower_mark_eV": -4.0, "upper_mark_eV": -0.1}, "Cl 3p": {"electrons_per_atom": 5.6, "centre_eV": -1.33, "lower_mark_eV": -2.9, "upper_mark_eV": -0.2}}, "shares_within_0.3_eV_of_the_valence_band_top_percent": {"Cl 3p": 78, "Cr 3d": 20, "the rest": 2}, "shares_within_0.3_eV_of_the_conduction_band_bottom_percent": {"Cr 3d": 62, "Cl 3p": 30, "the rest": 9}, "shares_of_the_highest_filled_state_percent": {"Cl 3p": 100}, "shares_of_the_lowest_empty_state_percent": {"Cr 3d": 64, "Cl 3p": 23, "the rest": 13}}, "ground_state": {"method": "r²SCAN+U+rVV10", "program": "our DFT code", "energy_above_hull_meV_per_atom": 0, "magnetic_order": "antiferromagnetic"}, "notes_on_the_results": {"notes": ["The highest energy at which Cs 5p holds most of the states is −5.58 eV, and the next band begins 1.65 eV above that.", "The remaining notes are on the crystal's structure and ground state.", "The spins lie 7.2 Å or more apart and hardly couple, so they would be paramagnetic at all but the lowest temperatures."]}, "run_times": {"this_property": ["Our DFT code, r²SCAN+U+rVV10 single point with density of states (20 atoms, 48 k-points, 384-point k-mesh for the density of states, spin-polarised): 38 s on 16 vCPUs (AMD EPYC)."]}}